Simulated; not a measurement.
{"formula": "Y4Si2O7S3", "space_group": "I4_1/amd", "property": "point defect", "of": {"defect": "O vacancy", "site": ["O", "32i", 0.1224, 0.1089, 0.0415]}, "method": {"name": "HSE06 supercell at one k-point, with the atoms held where r²SCAN left them after a search in PBEsol, and corrected for its size", "program": "VASP 6.6.1, with our DFT code for the band gap and the permittivities, and pydefect 0.10.1 for the correction", "known_error": "Seven anion vacancies' levels were 0.5 eV from measured ones on average."}, "notes": ["Only the nearest neighbours are listed, so longer bonds may be left out.", "The remaining notes are on the crystal's structure and ground state.", "The gap in r²SCAN is typically 20 to 30% too narrow, by our tests."], "caution": "Some of these results are doubtful; see the notes after them.", "values": {"host_band_gap_eV": 3.53, "stable_charges": [2, 0], "further_charges_may_be_stable": true, "transition_levels": [{"charges": "+2/0", "above_valence_band_eV": 1.68, "below_conduction_band_eV": 1.85}]}, "structure": {"origin_choice": 2, "cell": {"a": 11.674, "c": 13.638}, "sites": [["Y", "16g", 0.1718, 0.4218, 0.875], ["Y", "16h", 0, 0.0136, 0.3409], ["Si", "16h", 0, 0.1249, 0.0961], ["O", "8e", 0, 0.25, 0.1482], ["O", "16h", 0, 0.0178, 0.1738], ["O", "32i", 0.1224, 0.1089, 0.0415], ["S", "4a", 0, 0.75, 0.125], ["S", "4b", 0, 0.25, 0.375], ["S", "16f", 0.3535, 0, 0]], "relaxed_in": "r²SCAN", "starting_structure": "a measured one from the Crystallography Open Database"}, "ground_state": {"method": "r²SCAN", "program": "our DFT code", "energy_above_hull_meV_per_atom": 0, "magnetic_order": "none"}, "notes_on_the_results": {"notes": ["Charges from +2 to 0 were calculated, in a supercell of 64 atoms whose images lie 10.7 Å apart. There, at one mean-value k-point, away from Γ, VASP relaxed eight defect structures with PBEsol, and then, with r²SCAN, the best at each charge that the defect held. A relaxation stops, often at its first step in the second functional, once it is predicted to gain under 4 meV more in the first or 8 meV in the second, and that gain is counted. One that runs out of steps may have up to 50 meV left. The size correction (after Kumagai and Oba) uses a static permittivity of 16.4 to 19.5 by axis. Of three sites it is on the one that is lowest at a charge of +2, by 0.20 and 2.35 eV in PBEsol. Its other charges were started only there, and on another site its levels may differ.", "VASP then ran HSE06 on three of the defect's structures and on the perfect cell, with the atoms held. Those are the states that were stable in r²SCAN or might become so, and the hybrid hasn't tested any other charge. The valence-band top is the perfect cell's highest level, moved by r²SCAN's step from its k-point to the true top, and the gap of 3.5 eV is HSE06's by our DFT code.", "As the Fermi level rises through the gap, the defect's charge goes from +2 to 0. (+2/0) lies 1.68 eV above the valence-band top and 1.85 eV below the conduction-band bottom. It takes more than one electron at once (negative U), and there the charge +1 lies 0.56 eV higher. No negative state was found to be stable in the gap.", "Counting from the valence-band top, the study from r²SCAN's energies, in the same gap, has (+2/0) at 1.52 eV.", "At a charge of +2, one S atom nearby moves 1.1 Å towards the site, and then has 1 Si at 2.11 Å and 2 Y at 2.65 to 2.87 Å. At a charge of 0, its nearest Si (at first 1.62 Å away) moves about 0.2 Å inwards.", "No run was made at a negative charge, since the search stops where PBEsol shows no level of the defect's own for more electrons, so such a state isn't ruled out.", "HSE06 often makes so wide a gap too narrow, by a few tenths of an eV or, in the widest, by over 2 eV, so levels may lie further from one edge or both than is given, and one just inside the true gap may be missed."]}, "run_times": {"this_property": ["Our DFT code, r²SCAN single point (64 atoms, 16 k-points): 24 s on 4 vCPUs (Intel Xeon 6975P-C).", "Our DFT code, HSE06 single point with band energies (64 atoms, 16 k-points, bands at 1 k-point): 4.5 min on 32 vCPUs (AMD EPYC).", "Our DFT code, r²SCAN single point with band energies (64 atoms, 3×3×3 k-mesh, bands at 4 k-points): 14 s on 16 vCPUs (AMD EPYC).", "Our DFT code, r²SCAN DFPT Γ-point phonons, permittivity and Born charges with their ground state (64 atoms, 16 k-points, further k-points of its own for the field's response): 3.7 min on 16 vCPUs (AMD EPYC).", "pydefect, finite-size charge corrections, 10 runs: 2 to 3 s each on 4 vCPUs, summing to 23 s.", "Its runs, timed or not, include those on the perfect crystal, and the semilocal search for the defect's structures."]}}